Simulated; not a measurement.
{"formula": "Ca2Cu5Zn12", "space_group": "R-3m", "property": "relaxed structure and formation energy", "method": {"name": "r²SCAN", "program": "dft", "known_error": "On alloys and other crystals with few anions or none in our tests, it missed measured formation enthalpies by 0.05 eV per atom and volumes by 1.5% on average. Its competing phases and elements may have used any of our builds. Put on one zero, their energies agreed within 0.13 meV per atom in nine of ten, but about one magnetic run in fifty ended in another state."}, "notes": ["A learned potential took the relaxation's first steps, and DFT finished it. No distortion of lower symmetry was looked for, except any that an order of spins or orbitals brings, so the crystal may be unstable against one.", "The hull is built from a list of measured and predicted phases of these elements, in the same method. Most of those were relaxed by a learned potential and then loosely by DFT, which in a few left the potential's cell as it was.", "In our tests the cohesive energies of 22 transition metals missed by 0.4 eV per atom on average, and a compound carries its elements' errors in proportion.", "The states at the Fermi level are averaged over about 0.1 eV.", "A label such as Cu1 counts that element's sites, in the structure's order.", "The formation energy is relative to fcc Ca, fcc Cu and hcp Zn.", "Our list of phases has no other structure of this formula, so none was compared."], "structure": {"cell": {"a": 8.807, "c": 12.748}, "sites": [["Ca", "6c", 0, 0, 0.3401], ["Cu", "6c", 0, 0, 0.0997], ["Cu", "9d", 0.5, 0, 0.5], ["Zn", "18f", 0.2894, 0, 0], ["Zn", "18h", 0.1626, 0.8374, 0.1809]], "relaxed_in": "r²SCAN", "before_relaxation": {"source": "a calculated one from the Alexandria database", "space_group": "R-3m", "cell": {"a": 8.949, "c": 12.903}, "sites": [["Ca", "6c", 0, 0, 0.3404], ["Cu", "6c", 0, 0, 0.1007], ["Cu", "9d", 0.5, 0, 0.5], ["Zn", "18f", 0.2896, 0, 0], ["Zn", "18h", 0.1625, 0.8375, 0.1825]]}}, "values": {"formation_energy_eV_per_atom": -0.211, "energy_above_hull_meV_per_atom": 3, "cohesive_energy_eV_per_atom": 2.38, "band_gap_eV": 0.0, "states_at_fermi_level_per_eV_per_atom": 0.3, "unenhanced_sommerfeld_coefficient_mJ_per_K2_per_mol_of_atoms": 0.7, "density_g_per_cm3": 6.88, "volume_Å3_per_atom": 15.02, "magnetic_order": "none", "dimensions_of_bonding": 3, "is_polar": false, "nearest_neighbours_Å": {"Cu–Zn": 2.5, "Cu–Cu": 2.54, "Ca–Cu": 3.06}, "neighbours": {"Ca": "4 Cu (1 at 3.06 and 3 at 3.37 Å) and 15 Zn (6 at 3.15, 6 at 3.20 and 3 at 3.42 Å)", "Cu1": "4 Cu (1 at 2.54 and 3 at 2.68 Å), 9 Zn (3 at 2.69 and 6 at 2.85 Å) and 1 Ca at 3.06 Å", "Cu2": "8 Zn (4 at 2.50 and 4 at 2.52 Å), 2 Cu at 2.68 Å and 2 Ca at 3.37 Å [icosahedron]", "Zn1": "4 Cu (2 at 2.50 and 2 at 2.85 Å), 6 Zn (2 at 2.55, 2 at 2.65 and 2 at 2.69 Å) and 2 Ca at 3.15 Å [distorted icosahedron]", "Zn2": "3 Cu (2 at 2.52 and 1 at 2.69 Å), 6 Zn (2 at 2.63, 2 at 2.65 and 2 at 2.69 Å) and 3 Ca (2 at 3.20 and 1 at 3.42 Å)"}, "lowest_mixture_of_other_formulas": [{"formula": "CaCu2Zn9", "space_group": "I4_1/amd", "share_of_atoms": 0.597, "formation_energy_eV_per_atom": -0.216, "structure_is_from": "Alexandria"}, {"formula": "CaCu2Zn3", "space_group": "P6/mmm", "share_of_atoms": 0.333, "formation_energy_eV_per_atom": -0.239, "structure_is_from": "Alexandria"}, {"formula": "Cu3Zn", "space_group": "Pm-3m", "share_of_atoms": 0.07, "formation_energy_eV_per_atom": -0.076, "structure_is_by_analogy": true}], "energy_above_that_mixture_meV_per_atom": 3}, "notes_on_the_results": {"notes": ["The relaxed crystal is itself among the listed phases, one from Alexandria.", "No lower state came from starting with parallel spins."]}, "run_times": {"relaxation_and_ground_state": ["The learned potential PET-MAD, first guess at the structure, which DFT may not use (19 atoms): 15 s on 4 vCPUs (AMD EPYC).", "r²SCAN single point, 2 runs (19 atoms): 14 s (32 k-points, spin-polarised) and 14 s (112 k-points, light settings) on 4 vCPUs (AMD EPYC).", "r²SCAN single point, 3 runs (19 atoms): from 6 s (112 k-points, spin-polarised, light settings) to 13 s (400 k-points) on 16 vCPUs (AMD EPYC), summing to 28 s.", "r²SCAN relaxation, 2 runs (19 atoms, 4 steps): 13 s (175 k-points) and 14 s (400 k-points) on 16 vCPUs (AMD EPYC).", "r²SCAN single point with band energies (19 atoms, 175 k-points, bands at 98 k-points): 19 s on 16 vCPUs (AMD EPYC).", "Together these used 23 vCPU-minutes."]}}